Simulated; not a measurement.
{"material": "amorphous Si₀.₉Lu₀.₁O₁.₉₅ on Si", "family": "amorphous insulators on silicon, germanium and other cubic channels", "design": {"channel": "Si", "host": "Si", "guest": "Lu", "share": 0.1, "nitrogen": 0}, "what": "one periodic stack of amorphous Si₀.₉Lu₀.₁O₁.₉₅ and Si(001), with two interfaces", "formula": "Lu4O98Si126", "method": "A stack is periodic, with two abrupt interfaces on Si(001), and has no native oxide, interlayer, hydrogen or fixed charge. The insulator has just enough extra anions to take the electrons of the faces' cut bonds. The insulator was melted and quenched between the faces by the learned potential PET-MAD, with every mass set to 25 u, under restraints that keep the channel whole, its back bonds free of anions, the anions apart and the film unpolarised. Then r²SCAN relaxed it for up to about eight steps at one k-point, with the channel's inner planes held, and lined up the two sides by the potentials at their atoms. The insulator's edges are medians over 6 cells of the glass alone, which PET-MAD quenched and r²SCAN relaxed. They are from PBE0 with 1/ε∞ of exact exchange, in one snapshot of PET-MAD's zero-point and 300 K vibrations. The channel's edges are HSE06's at r²SCAN's lattice, with the valence edge raised as spin–orbit coupling raises r²SCAN's. The code is our DFT code, but for the channel's lattice and spin–orbit shift and the glass's ε∞, which are VASP's.", "check_against_measurements": {"summary": "This method failed its check, against internal photoemission from one group on 12 channels and photoemission from seven groups on silicon. Between channels, a change in the insulator's conduction edge over the channel's valence edge was 0.68 eV off (root mean square), where 0.5 was allowed and predicting no change gives 0.70. A change of insulator was 0.69 eV off for electrons, against 0.64, and 0.87 for holes, against 0.92. Without silica, both were about twice as far off as predicting no change. Against internal photoemission, the conduction edges of insulators other than silica lay 0.5 eV too low on silicon, on average, and 0.5 eV too high on germanium. Barriers for holes were 0.7 eV too high on average, and Al₂O₃'s and HfO₂'s on silicon 0.9 to 2.3 eV too high. Nine of the alloy channels weren't compared, SiGe among them. The channel's gap, which the barrier for electrons subtracts, is unchecked, as are the density, the permittivity and the bonds.", "properties": {}}, "caveats": ["The potential feels no long-range field, and it sets where the ions near the interface end up, and so the interface's dipole. Melting eight pairs again in r²SCAN moved their mean barriers by up to 0.7 eV, and the standard errors leave that out.", "A stack has a gap if r²SCAN gives it over 0.3 eV at its one k-point. The others are averaged in, and the mean is unsound if they are the majority.", "By our own rule, a cell is partly crystallised if its cations' strongest Bragg peak is over half a perfect crystal's. Glassy ones have 0.15 to 0.4 of it, and some lie between.", "The hybrid's gaps of these glasses can miss those of real films by about 2 eV either way. Silica's is 9.9 eV against a measured 8.9 (Afanas'ev and Stesmans, 2000)."], "against_photoemission": "This very pair wasn't compared. In the check's SiO₂ on Si, the insulator's conduction edge over the channel's valence edge is 0.11 eV below the median of 3 series of measurements (whose values span 0.2 eV), and the barrier for holes is 1.13 eV above the median of 5 series of measurements (whose values span 0.5 eV). This design may miss by another amount.", "this_stack": {"electron_barrier_ev": 2.826, "hole_barrier_ev": 4.965, "r2scan_gap_at_one_k_point_ev": 1.213}, "mean_of_all_stacks": {"electron_barrier_ev": 2.852, "hole_barrier_ev": 4.941, "percent_with_a_gap": 90.0}, "partly_crystallised": false, "strongest_bragg_peak_of_the_cations": 0.211, "mean_atom_of_the_channel_faces": {"bonds_to_insulator_anions": 2.0, "bonds_to_insulator_cations": 0.0, "bonds_along_the_face": 0.0, "share_with_under_four_bonds": 0.0}, "largest_force_left_ev_angstrom": 0.062, "quench_ps": 13.8, "structure_from_learned_potential": {"lattice_angstrom": [[10.88, 0.0, 0.0], [0.0, 10.88, 0.0], [0.0, 0.0, 30.97]], "sites_fractional": [["Si", 0.9984, 0.9915, 0.43], ["Si", 0.1976, 0.1963, 0.4437], ["Si", 0.969, 0.4714, 0.4362], ["Si", 0.2754, 0.7663, 0.4379], ["Si", 0.4801, 0.9678, 0.4436], ["Si", 0.7668, 0.2639, 0.4397], ["Si", 0.4924, 0.5, 0.4408], ["Si", 0.8059, 0.7738, 0.4406], ["Si", 0.1212, 0.361, 0.3984], ["Si", 0.3673, 0.1145, 0.4009], ["Si", 0.1336, 0.869, 0.3922], ["Si", 0.3822, 0.6281, 0.3941], ["Si", 0.6196, 0.3715, 0.3978], ["Si", 0.8699, 0.1252, 0.3931], ["Si", 0.6337, 0.8691, 0.401], ["Si", 0.8786, 0.6226, 0.3923], ["Si", 0.9984, 0.2488, 0.3504], ["Si", 0.2527, 0.0003, 0.3505], ["Si", 0.0033, 0.7472, 0.3497], ["Si", 0.2482, 0.4963, 0.3541], ["Si", 0.4939, 0.2445, 0.3545], ["Si", 0.744, 0.9974, 0.3521], ["Si", 0.5074, 0.7529, 0.352], ["Si", 0.7436, 0.4981, 0.3518], ["Si", 0.125, 0.125, 0.3074], ["Si", 0.375, 0.375, 0.3074], ["Si", 0.125, 0.625, 0.3074], ["Si", 0.375, 0.875, 0.3074], ["Si", 0.625, 0.125, 0.3074], ["Si", 0.875, 0.375, 0.3074], ["Si", 0.625, 0.625, 0.3074], ["Si", 0.875, 0.875, 0.3074], ["Si", 0.0, 0.0, 0.2635], ["Si", 0.25, 0.25, 0.2635], ["Si", 0.0, 0.5, 0.2635], ["Si", 0.25, 0.75, 0.2635], ["Si", 0.5, 0.0, 0.2635], ["Si", 0.75, 0.25, 0.2635], ["Si", 0.5, 0.5, 0.2635], ["Si", 0.75, 0.75, 0.2635], ["Si", 0.125, 0.375, 0.2196], ["Si", 0.375, 0.125, 0.2196], ["Si", 0.125, 0.875, 0.2196], ["Si", 0.375, 0.625, 0.2196], ["Si", 0.625, 0.375, 0.2196], ["Si", 0.875, 0.125, 0.2196], ["Si", 0.625, 0.875, 0.2196], ["Si", 0.875, 0.625, 0.2196], ["Si", 0.0, 0.25, 0.1756], ["Si", 0.25, 0.0, 0.1756], ["Si", 0.0, 0.75, 0.1756], ["Si", 0.25, 0.5, 0.1756], ["Si", 0.5, 0.25, 0.1756], ["Si", 0.75, 0.0, 0.1756], ["Si", 0.5, 0.75, 0.1756], ["Si", 0.75, 0.5, 0.1756], ["Si", 0.125, 0.125, 0.1317], ["Si", 0.375, 0.375, 0.1317], ["Si", 0.125, 0.625, 0.1317], ["Si", 0.375, 0.875, 0.1317], ["Si", 0.625, 0.125, 0.1317], ["Si", 0.875, 0.375, 0.1317], ["Si", 0.625, 0.625, 0.1317], ["Si", 0.875, 0.875, 0.1317], ["Si", 0.003, 0.9982, 0.0895], ["Si", 0.2473, 0.2503, 0.0872], ["Si", 0.9975, 0.5012, 0.0855], ["Si", 0.2532, 0.7483, 0.0875], ["Si", 0.4916, 0.0028, 0.0883], ["Si", 0.7531, 0.2495, 0.0874], ["Si", 0.5027, 0.5005, 0.0845], ["Si", 0.7561, 0.7449, 0.0888], ["Si", 0.1105, 0.3599, 0.0426], ["Si", 0.3748, 0.1334, 0.0413], ["Si", 0.1409, 0.8896, 0.0464], ["Si", 0.3631, 0.6185, 0.0406], ["Si", 0.6448, 0.3826, 0.0405], ["Si", 0.8688, 0.1076, 0.0457], ["Si", 0.6117, 0.8576, 0.0519], ["Si", 0.8845, 0.6385, 0.0395], ["Si", 0.0015, 0.2069, 0.9984], ["Si", 0.2338, 0.0281, 0.9958], ["Si", 0.0164, 0.7825, 0.0011], ["Si", 0.2402, 0.4762, 0.999], ["Si", 0.5317, 0.2347, 0.0023], ["Si", 0.7078, 0.0006, 0.0104], ["Si", 0.4975, 0.7456, 0.0011], ["Si", 0.7917, 0.4935, 0.9925], ["Si", 0.7234, 0.7535, 0.8622], ["O", 0.9756, 0.6202, 0.9161], ["O", 0.3548, 0.3982, 0.9789], ["O", 0.5775, 0.5601, 0.4791], ["O", 0.7735, 0.0373, 0.6107], ["Si", 0.1051, 0.6272, 0.5068], ["O", 0.6309, 0.1138, 0.8494], ["O", 0.3475, 0.4527, 0.6951], ["Si", 0.1431, 0.1397, 0.7554], ["O", 0.1544, 0.5092, 0.9574], ["Si", 0.8168, 0.6936, 0.6391], ["O", 0.818, 0.7142, 0.824], ["Si", 0.6046, 0.5761, 0.9249], ["O", 0.8549, 0.0258, 0.9073], ["O", 0.7898, 0.9262, 0.5395], ["O", 0.1477, 0.4642, 0.8169], ["O", 0.1642, 0.8674, 0.6769], ["O", 0.0546, 0.8737, 0.8983], ["O", 0.6149, 0.7353, 0.5368], ["O", 0.8661, 0.3709, 0.4533], ["Si", 0.6773, 0.6172, 0.5113], ["O", 0.5411, 0.0211, 0.4889], ["Lu", 0.3846, 0.2954, 0.7326], ["Si", 0.0204, 0.4853, 0.9348], ["O", 0.3588, 0.8633, 0.6213], ["O", 0.1125, 0.7384, 0.6085], ["O", 0.9266, 0.4463, 0.9741], ["O", 0.3793, 0.8615, 0.4602], ["O", 0.9261, 0.7698, 0.6631], ["O", 0.72, 0.6322, 0.6729], ["O", 0.4954, 0.4812, 0.915], ["O", 0.8062, 0.2897, 0.7098], ["O", 0.1062, 0.2458, 0.7944], ["O", 0.9551, 0.2662, 0.6408], ["O", 0.7091, 0.72, 0.7501], ["Si", 0.5895, 0.1533, 0.5086], ["O", 0.4911, 0.9918, 0.9033], ["O", 0.5184, 0.595, 0.7226], ["Si", 0.784, 0.3581, 0.7565], ["O", 0.3756, 0.4326, 0.4639], ["O", 0.3576, 0.3923, 0.5495], ["O", 0.0961, 0.446, 0.7361], ["O", 0.0514, 0.1294, 0.8863], ["O", 0.2437, 0.0455, 0.7759], ["O", 0.7139, 0.4829, 0.7445], ["O", 0.2436, 0.2487, 0.4902], ["Si", 0.2981, 0.7226, 0.857], ["O", 0.4355, 0.8607, 0.9757], ["O", 0.9212, 0.4794, 0.6829], ["O", 0.3841, 0.9675, 0.6948], ["O", 0.993, 0.9278, 0.5831], ["Si", 0.8422, 0.7305, 0.7723], ["O", 0.3467, 0.7178, 0.6885], ["O", 0.2143, 0.8761, 0.5455], ["O", 0.7597, 0.3951, 0.6265], ["O", 0.7284, 0.5157, 0.5455], ["O", 0.8056, 0.7941, 0.9032], ["Si", 0.3017, 0.9664, 0.8149], ["O", 0.0152, 0.0692, 0.7466], ["O", 0.0128, 0.5457, 0.4783], ["O", 0.905, 0.886, 0.4523], ["O", 0.7081, 0.2804, 0.7924], ["Si", 0.5527, 0.9898, 0.8554], ["O", 0.2468, 0.4788, 0.6176], ["O", 0.1346, 0.2461, 0.5901], ["O", 0.3274, 0.3118, 0.8981], ["O", 0.2732, 0.9878, 0.9459], ["O", 0.7226, 0.5087, 0.9459], ["Si", 0.3709, 0.5901, 0.7129], ["Si", 0.8199, 0.4704, 0.5845], ["Lu", 0.22, 0.3133, 0.6463], ["O", 0.3785, 0.6316, 0.565], ["Lu", 0.39, 0.8165, 0.56], ["O", 0.2781, 0.819, 0.817], ["O", 0.9232, 0.147, 0.5603], ["O", 0.8939, 0.8658, 0.7619], ["Si", 0.2971, 0.5072, 0.8014], ["O", 0.0259, 0.734, 0.5304], ["O", 0.1049, 0.6369, 0.6875], ["Si", 0.8262, 0.9053, 0.9359], ["Si", 0.9351, 0.994, 0.7819], ["O", 0.9244, 0.8726, 0.9733], ["O", 0.1175, 0.1191, 0.9853], ["O", 0.7128, 0.1959, 0.483], ["O", 0.4839, 0.2498, 0.498], ["O", 0.3568, 0.3746, 0.7955], ["O", 0.3704, 0.2038, 0.6614], ["O", 0.232, 0.0189, 0.8586], ["O", 0.9126, 0.3859, 0.7833], ["Si", 0.9107, 0.1632, 0.9048], ["Si", 0.6274, 0.0557, 0.6007], ["O", 0.2084, 0.6906, 0.4758], ["O", 0.6252, 0.1203, 0.0026], ["Si", 0.0775, 0.7305, 0.9137], ["Si", 0.6629, 0.6064, 0.7206], ["Si", 0.4561, 0.0955, 0.6816], ["O", 0.1198, 0.745, 0.9639], ["O", 0.3683, 0.7931, 0.8962], ["Si", 0.8555, 0.3535, 0.6651], ["O", 0.875, 0.5938, 0.6063], ["O", 0.7407, 0.7835, 0.608], ["Si", 0.8758, 0.0115, 0.5728], ["Si", 0.3618, 0.3327, 0.5029], ["O", 0.6392, 0.641, 0.8794], ["O", 0.5672, 0.6714, 0.9628], ["Si", 0.0603, 0.3881, 0.7819], ["O", 0.7814, 0.6893, 0.4837], ["O", 0.4458, 0.9916, 0.8192], ["O", 0.0928, 0.0898, 0.4555], ["O", 0.8221, 0.0735, 0.7996], ["Si", 0.0772, 0.7586, 0.6583], ["O", 0.5627, 0.0735, 0.6455], ["O", 0.9392, 0.6312, 0.7521], ["O", 0.2975, 0.5951, 0.7597], ["O", 0.1705, 0.6794, 0.8782], ["O", 0.0378, 0.3823, 0.8986], ["Si", 0.0875, 0.9899, 0.8684], ["Si", 0.3163, 0.8547, 0.6697], ["O", 0.9221, 0.2187, 0.9526], ["Si", 0.7483, 0.1761, 0.827], ["O", 0.1995, 0.2221, 0.7185], ["Si", 0.2897, 0.5158, 0.5707], ["Si", 0.3917, 0.9089, 0.929], ["O", 0.5093, 0.1549, 0.7254], ["Si", 0.0912, 0.8251, 0.5659], ["O", 0.9278, 0.3828, 0.5665], ["O", 0.6373, 0.8685, 0.8482], ["O", 0.7047, 0.9361, 0.9625], ["O", 0.1694, 0.5353, 0.5394], ["Si", 0.689, 0.8393, 0.564], ["Si", 0.4206, 0.363, 0.9328], ["Lu", 0.1727, 0.2933, 0.8642], ["O", 0.5159, 0.26, 0.9504], ["O", 0.5739, 0.9274, 0.5779], ["O", 0.0224, 0.9653, 0.823], ["O", 0.8343, 0.2306, 0.8666], ["O", 0.6115, 0.1512, 0.5605], ["Si", 0.0121, 0.5544, 0.7145], ["O", 0.3528, 0.5936, 0.84], ["Si", 0.991, 0.2583, 0.5872]]}, "structure_after_r2scan": {"lattice_angstrom": [[10.88, 0.0, 0.0], [0.0, 10.88, 0.0], [0.0, 0.0, 30.97]], "sites_fractional": [["Si", 0.9967, 0.9938, 0.4292], ["Si", 0.1964, 0.1972, 0.4422], ["Si", 0.9675, 0.4728, 0.4357], ["Si", 0.2725, 0.7695, 0.437], ["Si", 0.4765, 0.9703, 0.4428], ["Si", 0.7663, 0.266, 0.4375], ["Si", 0.4912, 0.5063, 0.4385], ["Si", 0.8037, 0.7767, 0.4399], ["Si", 0.1202, 0.3631, 0.3984], ["Si", 0.3654, 0.1157, 0.4001], ["Si", 0.1317, 0.8713, 0.3917], ["Si", 0.3798, 0.6327, 0.3929], ["Si", 0.6184, 0.3746, 0.3972], ["Si", 0.8693, 0.1271, 0.392], ["Si", 0.6322, 0.8717, 0.4014], ["Si", 0.8778, 0.6249, 0.3923], ["Si", 0.9991, 0.2499, 0.35], ["Si", 0.2522, 0.0002, 0.3499], ["Si", 0.0034, 0.7475, 0.3494], ["Si", 0.2478, 0.4966, 0.3536], ["Si", 0.494, 0.2456, 0.3539], ["Si", 0.744, 0.9975, 0.3517], ["Si", 0.508, 0.755, 0.3514], ["Si", 0.7444, 0.4992, 0.3515], ["Si", 0.125, 0.125, 0.3074], ["Si", 0.375, 0.375, 0.3074], ["Si", 0.125, 0.625, 0.3074], ["Si", 0.375, 0.875, 0.3074], ["Si", 0.625, 0.125, 0.3074], ["Si", 0.875, 0.375, 0.3074], ["Si", 0.625, 0.625, 0.3074], ["Si", 0.875, 0.875, 0.3074], ["Si", 0.0, 0.0, 0.2635], ["Si", 0.25, 0.25, 0.2635], ["Si", 0.0, 0.5, 0.2635], ["Si", 0.25, 0.75, 0.2635], ["Si", 0.5, 0.0, 0.2635], ["Si", 0.75, 0.25, 0.2635], ["Si", 0.5, 0.5, 0.2635], ["Si", 0.75, 0.75, 0.2635], ["Si", 0.125, 0.375, 0.2196], ["Si", 0.375, 0.125, 0.2196], ["Si", 0.125, 0.875, 0.2196], ["Si", 0.375, 0.625, 0.2196], ["Si", 0.625, 0.375, 0.2196], ["Si", 0.875, 0.125, 0.2196], ["Si", 0.625, 0.875, 0.2196], ["Si", 0.875, 0.625, 0.2196], ["Si", 0.0, 0.25, 0.1756], ["Si", 0.25, 0.0, 0.1756], ["Si", 0.0, 0.75, 0.1756], ["Si", 0.25, 0.5, 0.1756], ["Si", 0.5, 0.25, 0.1756], ["Si", 0.75, 0.0, 0.1756], ["Si", 0.5, 0.75, 0.1756], ["Si", 0.75, 0.5, 0.1756], ["Si", 0.125, 0.125, 0.1317], ["Si", 0.375, 0.375, 0.1317], ["Si", 0.125, 0.625, 0.1317], ["Si", 0.375, 0.875, 0.1317], ["Si", 0.625, 0.125, 0.1317], ["Si", 0.875, 0.375, 0.1317], ["Si", 0.625, 0.625, 0.1317], ["Si", 0.875, 0.875, 0.1317], ["Si", 0.0008, 0.0007, 0.0899], ["Si", 0.246, 0.2525, 0.0873], ["Si", 0.9956, 0.5045, 0.0857], ["Si", 0.252, 0.751, 0.0878], ["Si", 0.4895, 0.0054, 0.0887], ["Si", 0.751, 0.2515, 0.0875], ["Si", 0.5019, 0.5024, 0.0844], ["Si", 0.7549, 0.7474, 0.0892], ["Si", 0.1093, 0.3653, 0.0429], ["Si", 0.3761, 0.1389, 0.0411], ["Si", 0.1418, 0.8953, 0.0471], ["Si", 0.3629, 0.6234, 0.0407], ["Si", 0.6454, 0.3872, 0.04], ["Si", 0.8671, 0.1107, 0.046], ["Si", 0.6113, 0.862, 0.0528], ["Si", 0.8848, 0.6458, 0.0394], ["Si", 0.0005, 0.2131, 0.0003], ["Si", 0.2318, 0.0367, 0.9969], ["Si", 0.0182, 0.7909, 0.0013], ["Si", 0.2394, 0.4829, 0.9998], ["Si", 0.5338, 0.2395, 0.0016], ["Si", 0.7056, 0.0046, 0.0109], ["Si", 0.4969, 0.7528, 0.0019], ["Si", 0.7922, 0.5021, 0.993], ["Si", 0.7232, 0.7661, 0.8629], ["O", 0.9763, 0.631, 0.9163], ["O", 0.3529, 0.4058, 0.9786], ["O", 0.571, 0.5685, 0.4779], ["O", 0.7655, 0.0505, 0.6099], ["Si", 0.0996, 0.6321, 0.5058], ["O", 0.6322, 0.1266, 0.8515], ["O", 0.3364, 0.4764, 0.6973], ["Si", 0.145, 0.1566, 0.7567], ["O", 0.155, 0.5209, 0.9582], ["Si", 0.8036, 0.7093, 0.6397], ["O", 0.8153, 0.729, 0.8237], ["Si", 0.6056, 0.5864, 0.9256], ["O", 0.8514, 0.0377, 0.9093], ["O", 0.7838, 0.94, 0.5392], ["O", 0.1445, 0.4796, 0.8179], ["O", 0.155, 0.8773, 0.6723], ["O", 0.0543, 0.8864, 0.8985], ["O", 0.6098, 0.7525, 0.5341], ["O", 0.8645, 0.3723, 0.4524], ["Si", 0.6674, 0.6287, 0.5107], ["O", 0.5334, 0.027, 0.4886], ["Lu", 0.3883, 0.3145, 0.7332], ["Si", 0.021, 0.4971, 0.9358], ["O", 0.3544, 0.8527, 0.6185], ["O", 0.0999, 0.7412, 0.6063], ["O", 0.9276, 0.4565, 0.9746], ["O", 0.3756, 0.8647, 0.4605], ["O", 0.9165, 0.784, 0.662], ["O", 0.7102, 0.6496, 0.675], ["O", 0.4969, 0.491, 0.9157], ["O", 0.7844, 0.3095, 0.7134], ["O", 0.1033, 0.2619, 0.7953], ["O", 0.9153, 0.2667, 0.6424], ["O", 0.7029, 0.7436, 0.7507], ["Si", 0.5877, 0.16, 0.5056], ["O", 0.4911, 0.0039, 0.9054], ["O", 0.5111, 0.6111, 0.7257], ["Si", 0.7755, 0.3792, 0.7602], ["O", 0.3713, 0.4372, 0.4595], ["O", 0.3583, 0.4022, 0.5445], ["O", 0.0889, 0.4629, 0.7369], ["O", 0.0479, 0.1418, 0.8881], ["O", 0.2445, 0.0616, 0.7775], ["O", 0.7077, 0.5063, 0.7491], ["O", 0.2451, 0.2498, 0.4886], ["Si", 0.2982, 0.7376, 0.8579], ["O", 0.4346, 0.8692, 0.9771], ["O", 0.9112, 0.4873, 0.684], ["O", 0.3665, 0.9912, 0.6867], ["O", 0.9829, 0.9321, 0.583], ["Si", 0.8373, 0.7507, 0.7723], ["O", 0.3402, 0.7417, 0.693], ["O", 0.203, 0.8873, 0.545], ["O", 0.736, 0.4164, 0.6302], ["O", 0.7094, 0.5302, 0.5474], ["O", 0.8094, 0.8058, 0.9029], ["Si", 0.3021, 0.9834, 0.8168], ["O", 0.0173, 0.0859, 0.7472], ["O", 0.0101, 0.5447, 0.4785], ["O", 0.9026, 0.889, 0.4518], ["O", 0.7021, 0.3015, 0.7968], ["Si", 0.5531, 0.0034, 0.8577], ["O", 0.2824, 0.5091, 0.6138], ["O", 0.1141, 0.2879, 0.5987], ["O", 0.3283, 0.3252, 0.8973], ["O", 0.2723, 0.9975, 0.9469], ["O", 0.7238, 0.519, 0.9463], ["Si", 0.3633, 0.6124, 0.716], ["Si", 0.798, 0.4845, 0.587], ["Lu", 0.2298, 0.3579, 0.647], ["O", 0.3822, 0.6472, 0.5504], ["Lu", 0.3839, 0.8337, 0.5546], ["O", 0.2792, 0.8359, 0.8183], ["O", 0.9272, 0.1562, 0.5627], ["O", 0.891, 0.8856, 0.7626], ["Si", 0.2924, 0.5235, 0.8031], ["O", 0.0188, 0.74, 0.5282], ["O", 0.094, 0.6454, 0.685], ["Si", 0.827, 0.9143, 0.9369], ["Si", 0.9344, 0.0135, 0.7826], ["O", 0.9275, 0.8827, 0.9735], ["O", 0.1163, 0.1272, 0.985], ["O", 0.7133, 0.1942, 0.4804], ["O", 0.4868, 0.2599, 0.4932], ["O", 0.3543, 0.3926, 0.7958], ["O", 0.3709, 0.2349, 0.6607], ["O", 0.2296, 0.0365, 0.8597], ["O", 0.9087, 0.4019, 0.7847], ["Si", 0.9076, 0.1747, 0.9071], ["Si", 0.621, 0.0718, 0.5984], ["O", 0.2013, 0.6946, 0.4741], ["O", 0.6265, 0.1244, 0.9993], ["Si", 0.0766, 0.7425, 0.9137], ["Si", 0.6555, 0.6269, 0.7232], ["Si", 0.4465, 0.1163, 0.6784], ["O", 0.1211, 0.7557, 0.9636], ["O", 0.369, 0.8054, 0.8973], ["Si", 0.8328, 0.3667, 0.6674], ["O", 0.8597, 0.6068, 0.6075], ["O", 0.7266, 0.7975, 0.6081], ["Si", 0.8707, 0.0227, 0.5731], ["Si", 0.3619, 0.3381, 0.4986], ["O", 0.6404, 0.6526, 0.8801], ["O", 0.5672, 0.6824, 0.9628], ["Si", 0.0567, 0.4044, 0.783], ["O", 0.7772, 0.6926, 0.4832], ["O", 0.4457, 0.0097, 0.8215], ["O", 0.0915, 0.0917, 0.4547], ["O", 0.8228, 0.0964, 0.7999], ["Si", 0.0664, 0.7675, 0.6557], ["O", 0.5522, 0.0955, 0.642], ["O", 0.9311, 0.6498, 0.7507], ["O", 0.2887, 0.6148, 0.7622], ["O", 0.1691, 0.694, 0.8776], ["O", 0.0387, 0.394, 0.8996], ["Si", 0.0855, 0.0041, 0.8694], ["Si", 0.307, 0.8669, 0.6663], ["O", 0.9201, 0.2296, 0.9547], ["Si", 0.7473, 0.1933, 0.8294], ["O", 0.2049, 0.2407, 0.7211], ["Si", 0.2997, 0.5319, 0.5638], ["Si", 0.3919, 0.9197, 0.9307], ["O", 0.5003, 0.1632, 0.7239], ["Si", 0.0808, 0.8307, 0.5644], ["O", 0.9013, 0.3917, 0.5693], ["O", 0.6355, 0.8811, 0.8496], ["O", 0.7043, 0.9354, 0.9637], ["O", 0.1662, 0.5451, 0.5398], ["Si", 0.6812, 0.8536, 0.5631], ["Si", 0.421, 0.3728, 0.9331], ["Lu", 0.171, 0.3031, 0.8654], ["O", 0.5146, 0.2676, 0.95], ["O", 0.5664, 0.9433, 0.5763], ["O", 0.0203, 0.9824, 0.8238], ["O", 0.8331, 0.2451, 0.8691], ["O", 0.608, 0.1651, 0.5576], ["Si", 0.0017, 0.5672, 0.7143], ["O", 0.3533, 0.6085, 0.841], ["Si", 0.9714, 0.2742, 0.5921]]}, "definitions": "The barrier for holes is the channel's valence edge less the insulator's, and that for electrons is the insulator's conduction edge less the channel's. By our own rule, the glass's valence edge passes over one filled level for every 20 anions, which in oxides usually puts it 0.2 to 0.7 eV under the highest, and with nitrogen can put it further. Its conduction edge passes over up to as many empty levels that are spread over fewer than ten atoms.", "run_times": ["r²SCAN and HSE06 on the channel's crystal in our DFT code (8 atoms): 26 s on 16 vCPUs (Intel Xeon).", "melt, quench and vibrations of the glass with PET-MAD, 6 runs (115 atoms): 2,272 to 2,447 s each on 4 vCPUs (AMD EPYC).", "r²SCAN relaxation of the glass in our DFT code, 6 runs (115 atoms): 280 to 426 s each on 16 vCPUs (AMD EPYC, Intel Xeon).", "levels of the glass in our DFT code, once with HSE06 and twice with dielectric-dependent PBE0, 6 runs (115 atoms): 407 to 612 s each on 16 vCPUs (AMD EPYC, Intel Xeon).", "melt and quench of the insulator on the channel with PET-MAD, 10 runs (228 atoms): 899 to 1,506 s each on 16 vCPUs (AMD EPYC, Intel Xeon).", "r²SCAN relaxation of the stack in our DFT code, 10 runs (228 atoms): 119 to 189 s each on 16 vCPUs (AMD EPYC, Intel Xeon)."]}